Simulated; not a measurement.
{"step": "CHNH2* → NH2* + CH*", "face": "ε-TaN(10-11)", "about": "Part of a network of reactions for the thermal atomic layer deposition of TaN on itself. The slab was cut from the crystal at rev-vdW-DF2's lattice (a = 5.210, c = 2.913 Å), and is 9.2 Å thick, with its lowest 58% of atoms held and N outermost. In rev-vdW-DF2 it had the lowest surface energy of 12 endings with the film's own formula, of 4 low-index faces that aren't polar, each in its smallest cell. In rev-vdW-DF2's tests of this slab with Cl, CO and an adatom, a finer k-mesh than the energies' moved an energy of adsorption by up to 0.02 eV (0.7%), a wider cell (where the site was the same) by 0.006 eV (0.3%), and more held layers by 0.03 eV (1.1%), where the percentages are of those energies' mean size. Vibrations are taken on a rigid slab, so by the reduced mass the stretch of a bond to one of its N, other than H's, can be a quarter or more too low. The film is taken to be this form of the crystal, though it may grow in another, or be amorphous.", "method": "Plane-wave PAW DFT in our DFT code. rev-vdW-DF2 made the structures and vibrations, from starts that learned potentials proposed, and r²SCAN+rVV10, optB88-vdW and RPBE are single points on those structures. optB88-vdW is close kin to rev-vdW-DF2, so their agreement shows little, and RPBE has no dispersion, so it binds large fragments too weakly. A star marks what is adsorbed. Each fragment is alone in its cell on a clean face, where a film that grows is crowded and rough. Energies are electronic, with no zero-point energy unless they say so. The slab is Ta48N48, with its lowest 56 atoms held, in a cell of 1.12 nm² by 25 Å, with a dipole correction. Its k-mesh is 2×2 shifted for structures and 3×3 shifted for energies, which are extrapolated from a Gaussian smearing of 0.2 eV. Each energy had a search for lower electronic states. rev-vdW-DF2's also tested for a magnet, and the other methods have spin only where it found one. Wavenumbers are with the slab held still, so by the reduced mass the stretch of a bond to one of its atoms is too low, by up to about half where that atom is much the lighter. Reactants and products are each at their lowest found, and apart, from runs that aren't among those timed here. Atoms count as bonded within 1.22 times the sum of their covalent radii plus 0.1 Å, and hollows of different stacking aren't told apart.", "search": "The learned potential PET-MAD began 18 scans and 40 guesses with the bonds half made, and refined the lowest, which it also tried at 24 other places. Another learned potential climbed from 32 copies of the lowest tops. DFT tried 1 of the lowest paths, and a lower one may exist. Moves between sites and conformers are taken to be faster than the step. One calculator jumped between all these structures, which is the likely cause of any warning on its trajectory's energy.", "known_errors": ["Against 15 barriers of small molecules on Ru, Rh, Ir and NiAl, derived from measurements (three are those of functionals that match molecular beams, one of them RPBE), the mean absolute error was 0.41 eV (46% of the mean size) in rev-vdW-DF2, 0.50 (55%) in r²SCAN+rVV10, 0.35 (39%) in optB88-vdW and 0.16 (18%) in RPBE. On average rev-vdW-DF2 put the 7 from the gas 0.56 eV (77%) too low, the 5 splittings on the surface 0.29 eV (31%) too low and the 3 recombinations 0.28 eV (22%) too high. In rev-vdW-DF2, 29 differences between them of over 0.2 eV (0.87 on average) were 58% off, and 86% had the right sign. So rev-vdW-DF2 missed our pass mark (0.2 eV and 25%, with differences under 50% off and 85% right in sign). RPBE met it. Trends between faces are barely tested. No measured case had a halogen, a precursor or a large ligand, or was on Mo or a silicide.", "A random 162 steps were searched again on PET-MAD alone, about three times as hard and from another seed. In rev-vdW-DF2 its top was over 0.1 eV lower (about 14% of a typical barrier) in 24, and that much higher in 11. Only 10 of the lower ones were converged saddles that lead to the products, and those were at most 0.5 eV lower.", "As a test of the program alone, VASP made r²SCAN+rVV10 single points on the same structures for 1099 steps of smaller fragments without spin. Its barriers differed from our DFT code's by a mean 0.004 eV (0.6% of their mean size), and by at most 0.03."], "outcome": "The top is a saddle that was converged on DFT's forces, with a negative curvature along its mode. DFT relaxations from its two sides gave the structures before and after it. Those could stop at 0.05 eV/Å, so either may be a shelf and no true minimum.", "top_above_the_reactants_eV": {"rev-vdW-DF2": 0.41, "r²SCAN+rVV10": 0.43, "optB88-vdW": 0.39, "RPBE": 0.39, "range": "0.04 eV, 10% of their mean size (0.04 eV without RPBE)"}, "reaction_energy_eV": {"rev-vdW-DF2": -1.52, "r²SCAN+rVV10": -1.72, "optB88-vdW": -1.6, "RPBE": -1.52, "range": "0.20 eV, 13% of their mean size (0.20 eV without RPBE)", "signs": "agree"}, "rates": {"about": "By transition-state theory, at kT/h over the highest in free energy of the top and the two sides, with no tunnelling, diffusion or count of equivalent paths. Where two fragments meet, a constant is per site, and is to be multiplied by both coverages. The adsorbate's atoms vibrate harmonically on a rigid slab, with imaginary modes and those under 50 cm⁻¹ raised to that, which understates the entropy of what is loosely bound.", "°C": [200, 300, 400], "forward": {"rev-vdW-DF2_zero_point_change_to_the_top_eV": -0.08, "rev-vdW-DF2_prefactor_over_the_top_at_300_°C_per_s": "9.0e+12", "log10_rate_constant_per_s": {"rev-vdW-DF2": [9.4, 10.1, 10.6], "r²SCAN+rVV10": [9.2, 9.9, 10.4], "optB88-vdW": [9.7, 10.3, 10.8], "RPBE": [9.6, 10.3, 10.7], "range": [0.5, 0.4, 0.4], "range_without_RPBE": [0.5, 0.4, 0.4]}}, "backward": {"rev-vdW-DF2_zero_point_change_to_the_top_eV": -0.01, "rev-vdW-DF2_prefactor_over_the_top_at_300_°C_per_s": "1.1e+13", "log10_rate_constant_per_s": {"rev-vdW-DF2": [-7.5, -3.9, -1.3], "r²SCAN+rVV10": [-9.7, -5.7, -2.9], "optB88-vdW": [-8.1, -4.4, -1.8], "RPBE": [-7.2, -3.6, -1.1], "range": [2.5, 2.1, 1.8], "range_without_RPBE": [2.2, 1.8, 1.6]}}}, "in_rev-vdW-DF2": {"apart": {"CHNH2*": "C to 2 Ta; N to 1 Ta", "CH*": "C to 3 Ta", "NH2*": "N to 2 Ta"}, "along_the_path": {"before": {"eV_against_the_top_on_the_structures_mesh": -0.42, "parting_C1–N3_Å": 1.48, "bonded": "C to 2 Ta; N to 1 Ta"}, "top": {"eV_against_the_top_on_the_structures_mesh": 0.0, "parting_C1–N3_Å": 1.92, "bonded": "C to 3 Ta; N to 1 Ta"}, "after": {"eV_against_the_top_on_the_structures_mesh": -0.81, "parting_C1–N3_Å": 2.94, "bonded": "C to 3 Ta; N to 1 Ta"}}, "at_the_top": {"bonds_to_the_slab_Å": {"C1–Ta(s)": [2.22, 2.3, 2.45], "N3–Ta(s)": [2.09]}, "own_bonds_Å": {"C1–H2": 1.1, "N3–H4": 1.02, "N3–H5": 1.02}, "bader_charge_e": -1.07, "bader_charges_e": {"C1": -0.85, "H2": 0.05, "N3": -1.04, "H4": 0.39, "H5": 0.38}, "work_function_eV": {"clean": 4.28, "with_it": 3.85}, "d_band_centre_of_the_bonded_atoms_when_clean_eV": 0.94, "largest_move_of_a_slab_atom_Å": 0.18, "wavenumbers_cm-1": "474i 143 213 364 503 523 612 656 687 757 992 1488 3012 3388 3502", "structure_Å": "C1 0.00 0.00 0.58; H2 0.28 -0.57 1.47; N3 -0.24 1.64 1.55; H4 -1.18 1.54 1.91; H5 0.45 1.75 2.31; Ta(s) 1.56 -0.62 -1.20; Ta(s) -1.75 -0.61 -0.78; Ta(s) 0.25 1.95 -0.46"}}, "run_times": ["a search for a fragment's poses with the learned potential PET-MAD (101 atoms): 247 s on 16 vCPUs (Intel Xeon).", "a search for a step's saddles with the learned potential PET-MAD (101 atoms): 870 s on 16 vCPUs (AMD EPYC).", "rev-vdW-DF2 search for a saddle and its ends in our DFT code, with the learned potential PET-MAD choosing the steps (101 atoms): 446 s on 16 vCPUs (AMD EPYC).", "rev-vdW-DF2 relaxation of a slab in our DFT code (96 atoms): 72 s on 16 vCPUs (AMD EPYC).", "rev-vdW-DF2 single point on a slab in our DFT code, with a search for lower electronic states, 3 runs (96 to 101 atoms): 51 to 1,028 s each on 16 vCPUs (AMD EPYC, Intel Xeon).", "r²SCAN+rVV10 single point on a slab in our DFT code, with a search for lower electronic states, 2 runs (96 to 101 atoms): 254 to 514 s each on 16 vCPUs (AMD EPYC, Intel Xeon).", "optB88-vdW single point on a slab in our DFT code, with a search for lower electronic states, 2 runs (96 to 101 atoms): 78 to 131 s each on 16 vCPUs (AMD EPYC).", "RPBE single point on a slab in our DFT code, with a search for lower electronic states, 2 runs (96 to 101 atoms): 153 to 537 s each on 16 vCPUs (Intel Xeon).", "searches for saddles and their ends with a learned potential, and not DFT (101 atoms): 7 s on one shared H100.", "rev-vdW-DF2 force constants of an adsorbate by finite differences in our DFT code (101 atoms): 1,309 s on 16 vCPUs (Intel Xeon)."]}